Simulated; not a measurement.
{"formula": "BaZrS3", "space_group": "C2/m", "property": "band gap under pressure", "method": {"name": "r²SCAN+rVV10, from cells of slightly less and more volume with the shape and atoms relaxed, at 0 K", "program": "dft", "known_error": "In our tests of r²SCAN on nine mostly stiff crystals without moments, the gap's dE/d ln V was on average 1.0 eV from the measured one and its dE/dP 7 meV per GPa, though a soft crystal's error per GPa can be many times that."}, "caution": "The crystal's structure or ground state is in some doubt; see the notes after the results.", "values": {"gap_slope_with_pressure_meV_per_GPa": -97.1, "gap_slope_with_log_volume_eV": 4.28, "least_direct_gap_slope_with_log_volume_eV": 4.6, "hydrostatic_bulk_modulus_GPa": 44.0}, "structure": {"cell": {"a": 11.947, "b": 6.866, "c": 6.343, "beta": 100.54}, "sites": [["Ba", "4i", 0.3347, 0, 0.2664], ["Zr", "2a", 0, 0, 0], ["Zr", "2c", 0, 0, 0.5], ["S", "4i", 0.1711, 0, 0.8108], ["S", "8j", 0.0863, 0.2527, 0.2817]], "relaxed_in": "r²SCAN+rVV10", "starting_structure": "a calculated one from the Alexandria database"}, "ground_state": {"method": "r²SCAN+rVV10", "program": "dft", "energy_above_hull_meV_per_atom": 65, "band_gap_eV": 0.44, "magnetic_order": "none"}, "notes_on_the_results": {"notes": ["With 2% less and more volume (steps of 0.02 in ln V), and the shape and atoms relaxed, the pressure changes by +0.93 and −0.83 GPa, which is a bulk modulus of 44.0 GPa. Each 1% of volume changes a by 0.42%, b by 0.36% and c by 0.27%, and the angles too.", "The r²SCAN+rVV10 gap changes by −87 meV when squeezed and by +84 meV when stretched, so dE/d ln V is 4.28 eV and dE/dP is −97.1 meV per GPa.", "The least direct gap changes by −94 meV when squeezed and by +90 meV when stretched, so its dE/d ln V is 4.60 eV and its dE/dP is −104.4 meV per GPa.", "The remaining notes are on the crystal's structure and ground state.", "The crystal lies 65 meV per atom above another structure of this formula, one from the Materials Project in space group Pnma.", "In r²SCAN+rVV10, a gap as narrow as this crystal's is often half the real one, or less."]}, "run_times": {"this_property": ["r²SCAN+rVV10 relaxation in a fixed cell, 7 runs (10 atoms, 160 k-points): from 9 s to 29 s (both of those: 3 steps) on 16 vCPUs, summing to 1.8 min.", "r²SCAN+rVV10 single point with band energies, 3 runs (10 atoms): from 6 s (96 k-points, bands at 57 k-points) to 9 s (84 k-points, bands at 46 k-points) on 16 vCPUs (Intel Xeon), summing to 23 s.", "Together these used 34 vCPU-minutes."]}}